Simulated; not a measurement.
{"formula": "Cs2SrPbBr6", "space_group": "P4/mmm", "property": "band gap", "method": {"name": "HSE06, without phonons or spin–orbit coupling, but for the values that name the coupling", "program": "dft", "known_error": "In our tests on ten halides of Tl or Pb, HSE06 without spin–orbit coupling missed the measured gap by 0.3 eV on average, either way."}, "notes": ["The change that spin–orbit coupling makes to the gap is from HSE06 made self-consistent with it.", "In our tests on five halides of Tl or Pb, HSE06's gap with the coupling was 0.4 to 1.0 eV narrower than the measured one."], "values": {"band_gap_eV": 2.86, "gap_type": "indirect, but nearly direct", "valence_top_at": "A", "conduction_bottom_at": "M", "least_direct_gap_eV": 2.87, "least_direct_gap_at": "A", "band_gap_with_spin_orbit_eV": 1.87, "gap_type_with_spin_orbit": "direct, or nearly so", "least_direct_gap_with_spin_orbit_eV": 1.87}, "structure": {"cell": {"a": 5.896, "c": 11.818}, "sites": [["Cs", "2g", 0, 0, 0.2527], ["Sr", "1c", 0.5, 0.5, 0], ["Pb", "1d", 0.5, 0.5, 0.5], ["Br", "2e", 0, 0.5, 0.5], ["Br", "2f", 0, 0.5, 0], ["Br", "2h", 0.5, 0.5, 0.2505]], "relaxed_in": "r²SCAN+rVV10", "starting_structure": "a calculated one from the Alexandria database"}, "ground_state": {"method": "r²SCAN+rVV10", "program": "dft", "energy_above_hull_meV_per_atom": 43, "band_gap_eV": 2.56, "band_gap_with_spin_orbit_eV": 1.58, "magnetic_order": "none"}, "notes_on_the_results": {"notes": ["At their nearest, the two edges' k-points lie 0.27 Å⁻¹ apart."]}, "run_times": {"this_property": ["HSE06 single point (10 atoms, 32 k-points): 20 s on 16 vCPUs (Intel Xeon).", "HSE06 single point with band energies (10 atoms, 8 k-points, bands at 1 k-point): 11 s on 16 vCPUs (Intel Xeon).", "HSE06+SOC single point with band energies (10 atoms, 8 k-points, bands at 1 k-point): 48 s on 16 vCPUs (Intel Xeon).", "Together these used 21 vCPU-minutes."]}}